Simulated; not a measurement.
{"what": "Modifying a surface, as before an etch: added Cl, on bare Ru(10-10)", "coverage": "1 Cl atom in the cell, which is 1.1 per nm², or 1/8 for each (1×1) cell of the unreconstructed face", "series": "The coverage changes, through 1, 2, 4, 6, 8, 12 and 16 in the cell.", "method": "Plane-wave PAW DFT in our DFT code, with a smooth cutoff centred on 570 eV, a shifted 3×4 mesh, a dipole correction, and Gaussian smearing of 0.2 eV, extrapolated to zero. Slabs and gases were relaxed in r²SCAN+rVV10. RPBE and rev-vdW-DF2 are single points on the r²SCAN+rVV10 structures and lattice, and of those only rev-vdW-DF2 has dispersion. The cell keeps the untreated lattice, so a modified layer can be strained. Energies have no zero-point, thermal or spin–orbit terms, and none is a barrier. Each slab's energy had a search for lower electronic states, spin-polarised ones included. Each gas is the lowest of a few shapes, in each functional's own lowest spin, which needn't be the measured ground state.", "starting_surface": "Ru₆₄, over 91.7 Å². The slab was cut from the bulk crystal, with 8 atomic layers. The lowest 2 are held at the bulk's places.", "search": "Basin hopping with short anneals, on the learned potentials PET-MAD-XS and PET-MAD-S (1.6), which have no spin, tried 6,227 structures, with the added atoms on the surface, in its bonds and beneath it. The lowest structures with other added elements were also tried here, first on a learned potential. The surface's own atoms could move, but none was added or lost. A structure didn't count if a molecule had come off, if two like added atoms had bonded, if one lay among the held atoms, or if it stood over 6 Å above the starting top. DFT calculated 1 of them and relaxed 1, with PET-MAD-S choosing the optimiser's steps. The lowest in this cell needn't be the real surface's form, nor one that it can reach.", "known_errors": "This kind's check against measurements passed for structures, and missed for energies and levels. In r²SCAN+rVV10, 25 bond lengths of adatoms on metals, Si and Ge were off by a mean 1.3% (0.03 Å), and the commonest site was right in all 30 layers, though for I on Ni(100) the lowest structure was a rebuilt one, and not the measured overlayer. It overbound H, O, Cl and I on metals by a mean 12% of the bond to the free atom (0.41 eV in 14 cases, against a mark of 8%), and by 28% in the four with a halogen. On those 14, rev-vdW-DF2 erred by 12% and RPBE by 5%. They take the lowest calculated coverage, which can be below the measured one. In r²SCAN+rVV10, eight changes of a work function, ionisation energy or electron affinity were off by a mean 38% (0.51 eV, against a mark of 25%), and 11 of 12 measured signs were right. The largest error was 87% (2.6 eV), for O on diamond, where the search found a rebuilt layer that the real surface needn't have. Against nine measured enthalpies of reactions among main-group gases, the bare electronic energies were off by a mean 2% (0.16 eV) in r²SCAN+rVV10, 8% in RPBE, 5% in rev-vdW-DF2 and 2% in HSE06. Against four of tungsten's fluorides, which also lack spin–orbit coupling, r²SCAN+rVV10 overbound by a mean 7% (0.9 eV). Removal energies haven't been checked against measurements, and aren't etch rates. They can jump by several eV between coverages, with how well the hole heals. Of about 1,600 whose remaining atoms another calculation also reached, a fifth were over 10% lower with the rest in its lowest known form. RPBE's removal energies can be far below the others'. In one test each on Si, TiN and HfO₂, relaxing the slabs in RPBE at its own volume raised them by 1, 5 and 19% (up to 0.65 eV), which closed under a fifth of that difference. A second search, twice as hard and from another seed, ended over 0.05 eV a cell above or below the first in 3 of 78 plain overlayers, and in 33 of 76 rebuilt layers. Those 33 differed by a median 3% of the mean reaction energy (0.04 eV), and four by over 10%. On the same structures and one k-point, VASP differed from our DFT code by a mean 0.7% in both 173 reaction energies (0.01 eV) and 100 removal energies (0.03 eV).", "doubts": ["Some of these results are doubtful; see the notes after them."], "lowest_structure_in_r²SCAN+rVV10": "The added atoms lie on the surface, and break none of its back bonds.", "reaction_energies_eV (negative is downhill)": [{"reaction": "1/2 Cl₂(g) → Cl(surface)", "mean_from_the_starting_surface": {"r²SCAN+rVV10": -2.81, "RPBE": -2.22, "rev-vdW-DF2": -2.62}, "methods_on_its_sign": "they agree"}, {"reaction": "Cl(g) → Cl(surface)", "mean_from_the_starting_surface": {"r²SCAN+rVV10": -4.12, "RPBE": -3.51, "rev-vdW-DF2": -4.04}, "methods_on_its_sign": "they agree"}, {"reaction": "HCl(g) → Cl(surface) + 1/2 H₂(g)", "mean_from_the_starting_surface": {"r²SCAN+rVV10": -1.85, "RPBE": -1.31, "rev-vdW-DF2": -1.76}, "methods_on_its_sign": "they agree"}], "taking_off_an_atom": {"about": "The energy to take one atom of the surface into the gas, alone or with ligands from within 5 Å. PET-MAD-S ranked up to 12 unlike atoms that have enough within that reach, mostly with only their own and the nearest others, and DFT relaxed what the easiest of those left behind. That had no further search, so each value is an upper bound on its reaction's energy in this cell. A lone atom was taken from a modified site. Bonds and moves are net changes, since a like atom can drop into the hole. Only these products were tried.", "from_this_surface": [{"leaves_as": "Ru(g)", "its_unpaired_electrons_in_r²SCAN+rVV10": 4, "energy_eV": {"r²SCAN+rVV10": 7.96, "RPBE": 7.09, "rev-vdW-DF2": 8.33}, "methods_on_the_sign": "they agree", "bonds_cut": {"Ru–Ru": 8, "Ru–Cl": 1}, "net_bonds_gained_by_the_rest": {"Ru–Cl": 1}, "atoms_tried": 1, "largest_move_of_the_rest_Å": 1.13, "doubts": ["Some of these results are doubtful; see the notes after them."], "notes_on_the_results": {"doubts": ["It's magnetic in r²SCAN+rVV10 (13.4 μB over all atoms) but hardly or not at all in RPBE, so that may be r²SCAN's known excess of magnetism.", "In r²SCAN+rVV10 the program warned of: unconfirmed state.", "In RPBE the program warned of: unconfirmed state.", "In rev-vdW-DF2 the program warned of: unconfirmed state."]}}], "from_the_starting_surface": [{"leaves_as": "Ru(g)", "its_unpaired_electrons_in_r²SCAN+rVV10": 4, "energy_eV": {"r²SCAN+rVV10": 7.91, "RPBE": 6.92, "rev-vdW-DF2": 8.22}, "methods_on_the_sign": "they agree", "bonds_cut": {"Ru–Ru": 8}, "atoms_tried": 3, "largest_move_of_the_rest_Å": 0.07, "doubts": ["Some of these results are doubtful; see the notes after them."], "notes_on_the_results": {"doubts": ["It's magnetic in r²SCAN+rVV10 (13.0 μB over all atoms) but hardly or not at all in RPBE, so that may be r²SCAN's known excess of magnetism.", "In r²SCAN+rVV10 the program warned of: unconfirmed state.", "In RPBE the program warned of: unconfirmed state.", "In rev-vdW-DF2 the program warned of: unconfirmed state."]}}]}, "the_modified_layer": {"about": "All in r²SCAN+rVV10, as means over each group. For the surface's own atoms, two numbers are the values before and after the modification. Bonds are judged by distance. A back bond joins two of the starting surface's atoms, other than H and terminal groups, and counts as broken once it's 25% longer or another atom has gone into it. ICOHP (more negative for a stronger covalent bond, and not a bond energy) and the bond order ICOBI come from our DFT code's own, still provisional projection, and compare only between bonds of the same elements. Bader's charges are left out where their basins are in doubt. Löwdin's depend on the projection, and show only trends.", "added_atoms": [{"atoms": "1 Cl, bonded to 2 Ru", "height_over_those_Å": 1.99, "Bader_charge_e": -0.49, "Löwdin_charge_e": -0.28, "Cl–Ru": {"length_Å": 2.398, "ICOHP_eV": -2.44, "ICOBI": 0.36}}], "lowest_and_highest_added_atom_over_the_starting_top_Å": [2.05, 2.05], "mean_distance_to_the_nearest_like_added_atom_Å": {"Cl": 8.5}, "the_surface's_atoms": [{"atoms": "2 Ru, bonded to 1 Cl of the added atoms", "rise_Å": 0.05, "Bader_charge_e": [-0.04, 0.13], "change_of_Löwdin_charge_e": 0.09, "size_of_the_Hirshfeld_moment_μB": [0.75, 0.56], "back_bonds_an_atom": {"before": 8.0, "kept": 8.0}, "kept_back_bonds": {"to": "Ru", "length_Å": [2.627, 2.647], "ICOHP_eV": [-1.64, -1.55], "ICOBI": [0.386, 0.358]}}], "broken_back_bonds_in_the_cell": 0, "the_cell's_net_and_summed_absolute_moments_μB": {"before": [-0.0, 13.8], "after": [0.0, 13.1], "note": "6.8 of that last sum lies on the held atoms at the slab's back, and not in the modified layer."}}, "levels_eV": {"work_function_before_and_after": {"r²SCAN+rVV10": [4.86, 5.05], "RPBE": [4.57, 4.78], "rev-vdW-DF2": [5.01, 5.18]}, "its_change": {"r²SCAN+rVV10": 0.19, "RPBE": 0.21, "rev-vdW-DF2": 0.17}}, "other_structures": {"others_that_r²SCAN+rVV10_relaxed_to_within_0.01_to_0.2_eV_a_cell": 0}, "structure": {"about": "Relaxed in r²SCAN+rVV10, in Cartesian Å, and without its 32 deepest atoms.", "cell": [[10.788, 0.0, 0.0], [0.0, 8.504, 0.0], [0.0, 0.0, 27.0]], "added": ["Cl 1.35 3.17 11.68"], "others": ["Ru 0.02 3.19 9.69", "Ru 2.68 3.19 9.69", "Ru 8.07 3.19 9.65", "Ru 5.42 3.19 9.65", "Ru 8.10 7.44 9.63", "Ru 5.39 7.44 9.63", "Ru 10.78 7.44 9.62", "Ru 2.70 7.44 9.62", "Ru 6.74 5.32 8.96", "Ru 6.74 1.06 8.96", "Ru 9.44 5.30 8.96", "Ru 4.04 1.08 8.96", "Ru 4.04 5.30 8.96", "Ru 9.44 1.08 8.96", "Ru 1.35 5.34 8.94", "Ru 1.35 1.04 8.94", "Ru 1.35 3.19 7.44", "Ru 6.74 3.19 7.43", "Ru 9.44 7.44 7.42", "Ru 4.05 7.44 7.42", "Ru 6.74 7.44 7.42", "Ru 9.43 3.19 7.42", "Ru 4.06 3.19 7.41", "Ru 1.35 7.44 7.41", "Ru 10.79 5.30 6.65", "Ru 2.70 5.30 6.65", "Ru 10.79 1.07 6.65", "Ru 2.70 1.07 6.65", "Ru 8.09 1.06 6.65", "Ru 8.09 5.32 6.65", "Ru 5.39 1.06 6.65", "Ru 5.39 5.32 6.65"]}, "notes_on_the_results": {"doubts": ["It's magnetic in r²SCAN+rVV10 (13.1 μB over all atoms) but hardly or not at all in RPBE, so that may be r²SCAN's known excess of magnetism.", "In r²SCAN+rVV10 the program warned of: unconfirmed state.", "In RPBE the program warned of: unconfirmed state.", "In rev-vdW-DF2 the program warned of: unconfirmed state.", "Of the starting surface: It's magnetic in r²SCAN+rVV10 (13.8 μB over all atoms) but hardly or not at all in RPBE, so that may be r²SCAN's known excess of magnetism."]}, "run_times": ["r²SCAN+rVV10 relaxation of the starting surface in our DFT code, with other functionals' single points (64 atoms): 5,924 s on 16 vCPUs (AMD EPYC).", "r²SCAN+rVV10 relaxations of a gas in our DFT code, with other functionals' single points, 5 runs (1 to 2 atoms): 29 to 407 s each on 8 vCPUs (AMD EPYC).", "relaxations with the treatment undone, on the learned potential PET-MAD-S (1.6): 34 s on 32 vCPUs (Intel Xeon 6975P-C).", "r²SCAN+rVV10 relaxations of the surfaces that products leave behind, in our DFT code, with other functionals' single points, 2 runs (63 to 64 atoms): 2,002 to 6,262 s each on 32 vCPUs (AMD EPYC, Intel Xeon).", "basin hopping on the learned potentials PET-MAD-XS and PET-MAD-S (1.6), 2 runs (65 atoms): 372 to 451 s each on 16 vCPUs (AMD EPYC).", "r²SCAN+rVV10 relaxations of a coverage's candidates in our DFT code, with other functionals' single points (65 atoms): 1,944 s on 32 vCPUs (AMD EPYC).", "relaxations with a learned potential, and not DFT, 2 runs (65 atoms): 1 s each on one shared H100."]}